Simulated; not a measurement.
{"formula": "LaPd2P2", "space_group": "I4/mmm", "property": "orbital make-up of the electronic states", "method": {"name": "r²SCAN, with Löwdin's projections of the states", "program": "our DFT code", "known_error": "In our tests on 61 crystals, our DFT code and VASP agreed within 0.05 eV on a centre and 1 point on a share nine times in ten, but another choice of orbitals often changes a share by 10 to 60% of itself, and typically moves a centre by 0.1 eV, or by 0.3 for an early metal's d and 0.7 for a metal's p."}, "notes": ["Our DFT code projects the states on free atoms' orbitals, made orthogonal by Löwdin's method, and our own script averages over energy, so counts and shares are approximate.", "A shell's centre is the mean energy of the middle 80% of its filled states, over all its element's atoms, and its marks are the means around their 10% and 90% points. Its count includes its share of the bonds, so a formally empty shell has one too.", "Energies are from the Fermi level, and states are counted down to −12 eV, or −17 for La 5d and P 3p. A shell may have gaps between its marks, so its centre is a mean and needn't be a level. Weight in a distant band can pull a mark far out, and the centre too.", "Densities of states are of both spins, and are converged to about 5%, except beside narrow peaks and in dips. Those at the Fermi level are averaged over about 0.1 eV, so beside a steep edge they take in its tail.", "The rest of the states lies in shells that aren't named, such as most elements' outer s, or in no orbital, as between the atoms. Most metals' empty p shells aren't projected on, so their neighbours' counts and shares take in part of that weight.", "The d shell of La is wide enough to take in part of the neighbours' states, so its weight in the filled states and at the Fermi level can be too high.", "The f shell of La is empty in the free atom, so its count is mixed in from other states, and its weight in the filled states and at the Fermi level depends much on the projection."], "caution": "The crystal's structure or ground state is in some doubt; see the notes after the results.", "values": {"filled_shells": {"La 5d": {"electrons_per_atom": 2.1, "centre_eV": -3.31, "lower_mark_eV": null, "upper_mark_eV": -0.6}, "La 4f": {"electrons_per_atom": 0.2, "centre_eV": -2.21, "lower_mark_eV": -5.6, "upper_mark_eV": -0.2}, "Pd 4d": {"electrons_per_atom": 9.2, "centre_eV": -3.55, "lower_mark_eV": -5.6, "upper_mark_eV": -1.4}, "P 3p": {"electrons_per_atom": 3.5, "centre_eV": -4.52, "lower_mark_eV": -7.1, "upper_mark_eV": -1.0}}, "states_at_the_fermi_level_per_eV_per_atom": 0.29, "mean_states_per_eV_per_atom_in_ranges_from_the_fermi_level": {"−1.5 to 0 eV": 0.56, "−0.3 to 0 eV": 0.34, "0 to 0.3 eV": 0.25, "0 to 1.5 eV": 0.35}, "shares_at_the_fermi_level_percent": {"P 3p": 34, "Pd 4d": 30, "La 5d": 20, "La 4f": 6, "the rest": 10}, "states_at_the_fermi_level_per_eV_per_atom_of_its_element": {"La 5d": 0.29, "La 4f": 0.087, "Pd 4d": 0.22, "P 3p": 0.24}}, "structure": {"cell": {"a": 4.215, "c": 9.926}, "sites": [["La", "2a", 0, 0, 0], ["Pd", "4d", 0, 0.5, 0.25], ["P", "4e", 0, 0, 0.3865]], "relaxed_in": "r²SCAN", "starting_structure": "a calculated one from the Materials Project"}, "ground_state": {"method": "r²SCAN", "program": "our DFT code", "energy_above_hull_meV_per_atom": 17, "magnetic_order": "none"}, "notes_on_the_results": {"notes": ["Part of La 5d lies far down, among the s bands, which pull its lower mark down to −9.3 eV, so that isn't given as a value.", "Within 1.5 eV of the Fermi level the density of states, per eV and atom and averaged over about 0.1 eV, is highest (0.80) at −1.30 eV. Within 1.5 eV of the Fermi level it is lowest (0.22) at +0.75 eV.", "The remaining notes are on the crystal's structure and ground state.", "Learned potentials relaxed some other structures of this formula and put them higher, and DFT didn't calculate them, so one may still be lower."]}, "run_times": {"this_property": ["Our DFT code, r²SCAN single point with density of states (5 atoms, 9×9×9 k-mesh, 17×17×17 k-mesh for the density of states): 30 s on 4 vCPUs (AMD EPYC)."]}}